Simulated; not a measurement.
{"formula": "La2Zn2SbAsO2", "space_group": "P4mm", "property": "elastic stiffness", "method": {"name": "r²SCAN, from the stresses under strains of about 1% with the atoms relaxed, at 0 K", "program": "dft", "known_error": "In our tests of r²SCAN on semiconductors and insulators without moments, the bulk modulus was typically 6% from the measured one (167 crystals), and the shear modulus 4%, mostly too high (57)."}, "notes": ["The constants are the independent ones, in Voigt's notation, with x along a and y in the plane of a and b.", "The first three moduli are a polycrystal's, as Hill's means of Reuss's and Voigt's bounds, and they give the sound speeds and the Debye temperature. The hydrostatic bulk modulus is a single crystal's, in the limit of zero pressure. The minimum conductivity is Cahill's estimate of what vibrations alone would carry in the same solid fully disordered, at high temperature, and isn't the crystal's.", "An elastically stable crystal can still have unstable vibrations.", "The values leave out spin–orbit coupling.", "The remaining notes are on the crystal's structure and ground state.", "The ground state's two gaps alone don't show whether spin–orbit coupling has inverted the bands.", "With spin–orbit coupling a gap in r²SCAN is usually too narrow, unless the bands are inverted, so it needn't be nearer the real one than the gap without."], "caution": "The crystal's structure or ground state is in some doubt; see the notes after the results.", "values": {"bulk_modulus_GPa": 70.3, "shear_modulus_GPa": 36.3, "young_modulus_GPa": 92.9, "poisson_ratio": 0.28, "elastically_stable": true, "elastic_constants_GPa": {"C11": 161, "C12": 33.5, "C13": 42.4, "C33": 91.6, "C44": 26.9, "C66": 39.4}, "density_g_per_cm3": 6.54, "hydrostatic_bulk_modulus_GPa": 68.3, "bulk_modulus_bounds_GPa": [68.3, 72.2], "shear_modulus_bounds_GPa": [34.3, 38.3], "universal_anisotropy_index": 0.65, "bulk_over_shear_modulus": 1.94, "young_moduli_along_x_y_z_GPa": [140, 140, 73.1], "linear_compressibilities_along_x_y_z_per_TPa": [3.46, 3.46, 7.71], "longitudinal_sound_speed_km_per_s": 4.26, "transverse_sound_speed_km_per_s": 2.36, "mean_sound_speed_km_per_s": 2.63, "debye_temperature_K": 287, "minimum_lattice_thermal_conductivity_W_per_m_K": 0.67}, "structure": {"cell": {"a": 4.158, "c": 9.367}, "sites": [["La", "1a", 0, 0, 0], ["La", "1b", 0.5, 0.5, 0.2537], ["Zn", "2c", 0.5, 0, 0.6485], ["Sb", "1a", 0, 0, 0.4647], ["As", "1b", 0.5, 0.5, 0.8113], ["O", "2c", 0.5, 0, 0.1279]], "relaxed_in": "r²SCAN", "starting_structure": "a calculated one from the Open Quantum Materials Database"}, "ground_state": {"method": "r²SCAN", "program": "dft", "energy_above_hull_meV_per_atom": 7, "magnetic_order": "none"}, "notes_on_the_results": {"notes": ["The remaining notes are on the crystal's structure and ground state.", "In r²SCAN, a gap as narrow as this crystal's is often half the real one, or less."]}, "run_times": {"this_property": ["r²SCAN relaxation in a fixed cell for the elastic constants, 4 runs (8 atoms, 2,048 k-points, 6 steps): 3.1 to 5.7 min each on 16 vCPUs (AMD EPYC), summing to 18 min."]}}